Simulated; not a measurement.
{"material": "amorphous Al₀.₉B₀.₁O₁.₂₉N₀.₁₄ on GaN", "family": "amorphous insulators on GaN and silicon carbide", "design": {"channel": "GaN", "host": "Al", "guest": "B", "share": 0.1, "nitrogen": 0.1}, "what": "one periodic stack of amorphous Al₀.₉B₀.₁O₁.₂₉N₀.₁₄ and GaN(0001), with two interfaces", "formula": "Al50Ga120B5H18N129O78", "method": "Quenched from the melt with the learned potential PET-MAD, and partly relaxed in r²SCAN with the channel's inner planes held. The barriers use this stack's line-up, HSE06 edges for the channel, and dielectric-dependent PBE0 edges for the vibrating glass. The channel is two mirrored halves, whose backs are capped with hydrogen and face each other across a gap.", "check_against_measurements": {"summary": "Barriers for holes were compared with 18 photoemission values from three groups, mostly of simple oxides on GaN. A change of insulator within one group's values was 0.63 eV off, against 1.03 eV for predicting no change, but among the metal oxides alone it was hardly better than predicting no change. Barriers for electrons failed the same check (1.6 eV off, no better than no change), and oxynitrides, the interface's own dipole and the other properties are unchecked.", "properties": {"barrier for holes": {"bar": "missed, with an error in a change of 0.63 eV, where 0.5 was allowed and predicting no change gives 1.03", "least_change_taken_as_resolved": "0.65 eV"}}, "failed": {"barrier for electrons": "an error in a change of 1.63 eV, against a bar of 0.50 and 1.60 for predicting no change"}}, "known_limit": "Against 12 measured cases on GaN and SiC, ten of this method's conduction edges were within about 0.8 eV, as often high as low. MgO's was about 3 eV too low, and that of an oxide of Al and Ti 1.5 eV too high. So a change in the barrier for electrons between insulators was no better than predicting none.", "caveats": ["By our own rule, a cell is partly crystallised if its cations' strongest Bragg peak is over half a perfect crystal's. Glassy ones have 0.15 to 0.4 of it, and some lie between.", "The hybrid's gaps of these glasses can miss those of real films by about 2 eV either way. Silica's is 9.9 eV against a measured 8.9 (Afanas'ev and Stesmans, 2000), and MgO's barriers on GaN are 2.3 eV for holes and 0.1 for electrons, against a measured 1.2 and 2.8 (Supardan and colleagues, 2019)."], "against_photoemission": "This very pair wasn't compared. In the check's Al₂O₃ on GaN, the insulator's conduction edge over the channel's valence edge is 0.13 eV above the median of 3 series of measurements (whose values span 0.8 eV), and the barrier for holes is within 0.1 eV of the median of 2 series of measurements (whose values span 0.8 eV). Nitrogen moves the valence edge, and this design may miss by another amount.", "quench_ps": 13.8, "partly_crystallised": false, "strongest_bragg_peak_of_the_cations": 0.217, "barriers_ev": {"electrons": 3.338, "holes": 0.266}, "r2scan_gap_at_one_k_point_ev": 0.538, "largest_force_left_ev_angstrom": 0.155, "structure_from_learned_potential": {"lattice_angstrom": [[9.567, 5.524, 0.0], [-9.567, 5.524, 0.0], [0.0, 0.0, 46.888]], "sites_fractional": [["Ga", 0.9927, 0.4974, 0.5937], ["Ga", 0.1586, 0.8298, 0.5968], ["Ga", 0.9966, 0.9945, 0.6], ["Ga", 0.1626, 0.3288, 0.5914], ["Ga", 0.3267, 0.6593, 0.5976], ["Ga", 0.3338, 0.1591, 0.6017], ["Ga", 0.4973, 0.5003, 0.5949], ["Ga", 0.6671, 0.8344, 0.5986], ["Ga", 0.4987, 0.9958, 0.5997], ["Ga", 0.6657, 0.3275, 0.599], ["Ga", 0.8184, 0.6604, 0.5999], ["Ga", 0.8322, 0.1609, 0.597], ["N", 0.1632, 0.6649, 0.5837], ["N", 0.3313, 0.9952, 0.5852], ["N", 0.1677, 0.1623, 0.5865], ["N", 0.3275, 0.4951, 0.5829], ["N", 0.4954, 0.8273, 0.5859], ["N", 0.4964, 0.3285, 0.5867], ["N", 0.6625, 0.6688, 0.5829], ["N", 0.835, 0.9978, 0.5842], ["N", 0.6643, 0.1591, 0.5842], ["N", 0.8252, 0.4991, 0.5841], ["N", 0.9897, 0.827, 0.5852], ["N", 0.997, 0.3305, 0.583], ["Ga", 0.1671, 0.6675, 0.5423], ["Ga", 0.3339, 0.9995, 0.5434], ["Ga", 0.1671, 0.1637, 0.543], ["Ga", 0.3338, 0.5009, 0.5413], ["Ga", 0.5003, 0.8334, 0.5435], ["Ga", 0.4995, 0.3315, 0.5436], ["Ga", 0.6677, 0.6684, 0.5422], ["Ga", 0.8337, 0.9993, 0.5428], ["Ga", 0.666, 0.1654, 0.5429], ["Ga", 0.8308, 0.5005, 0.5426], ["Ga", 0.9976, 0.8319, 0.5433], ["Ga", 0.9983, 0.3325, 0.5412], ["N", 0.0, 0.5, 0.5294], ["N", 0.1667, 0.8333, 0.5294], ["N", 0.0, 0.0, 0.5294], ["N", 0.1667, 0.3333, 0.5294], ["N", 0.3333, 0.6667, 0.5294], ["N", 0.3333, 0.1667, 0.5294], ["N", 0.5, 0.5, 0.5294], ["N", 0.6667, 0.8333, 0.5294], ["N", 0.5, 0.0, 0.5294], ["N", 0.6667, 0.3333, 0.5294], ["N", 0.8333, 0.6667, 0.5294], ["N", 0.8333, 0.1667, 0.5294], ["Ga", 0.0, 0.5, 0.4876], ["Ga", 0.1667, 0.8333, 0.4876], ["Ga", 0.0, 0.0, 0.4876], ["Ga", 0.1667, 0.3333, 0.4876], ["Ga", 0.3333, 0.6667, 0.4876], ["Ga", 0.3333, 0.1667, 0.4876], ["Ga", 0.5, 0.5, 0.4876], ["Ga", 0.6667, 0.8333, 0.4876], ["Ga", 0.5, 0.0, 0.4876], ["Ga", 0.6667, 0.3333, 0.4876], ["Ga", 0.8333, 0.6667, 0.4876], ["Ga", 0.8333, 0.1667, 0.4876], ["N", 0.1667, 0.6667, 0.474], ["N", 0.3333, 1.0, 0.474], ["N", 0.1667, 0.1667, 0.474], ["N", 0.3333, 0.5, 0.474], ["N", 0.5, 0.8333, 0.474], ["N", 0.5, 0.3333, 0.474], ["N", 0.6667, 0.6667, 0.474], ["N", 0.8333, 1.0, 0.474], ["N", 0.6667, 0.1667, 0.474], ["N", 0.8333, 0.5, 0.474], ["N", 0.0, 0.8333, 0.474], ["N", 1.0, 0.3333, 0.474], ["Ga", 0.1667, 0.6667, 0.4322], ["Ga", 0.3333, 1.0, 0.4322], ["Ga", 0.1667, 0.1667, 0.4322], ["Ga", 0.3333, 0.5, 0.4322], ["Ga", 0.5, 0.8333, 0.4322], ["Ga", 0.5, 0.3333, 0.4322], ["Ga", 0.6667, 0.6667, 0.4322], ["Ga", 0.8333, 1.0, 0.4322], ["Ga", 0.6667, 0.1667, 0.4322], ["Ga", 0.8333, 0.5, 0.4322], ["Ga", 0.0, 0.8333, 0.4322], ["Ga", 1.0, 0.3333, 0.4322], ["N", 0.0, 0.5, 0.4186], ["N", 0.1667, 0.8333, 0.4186], ["N", 0.0, 0.0, 0.4186], ["N", 0.1667, 0.3333, 0.4186], ["N", 0.3333, 0.6667, 0.4186], ["N", 0.3333, 0.1667, 0.4186], ["N", 0.5, 0.5, 0.4186], ["N", 0.6667, 0.8333, 0.4186], ["N", 0.5, 0.0, 0.4186], ["N", 0.6667, 0.3333, 0.4186], ["N", 0.8333, 0.6667, 0.4186], ["N", 0.8333, 0.1667, 0.4186], ["Ga", 0.0, 0.5, 0.3768], ["Ga", 0.1667, 0.8333, 0.3768], ["Ga", 0.0, 0.0, 0.3768], ["Ga", 0.1667, 0.3333, 0.3768], ["Ga", 0.3333, 0.6667, 0.3768], ["Ga", 0.3333, 0.1667, 0.3768], ["Ga", 0.5, 0.5, 0.3768], ["Ga", 0.6667, 0.8333, 0.3768], ["Ga", 0.5, 0.0, 0.3768], ["Ga", 0.6667, 0.3333, 0.3768], ["Ga", 0.8333, 0.6667, 0.3768], ["Ga", 0.8333, 0.1667, 0.3768], ["N", 0.1667, 0.6667, 0.3632], ["N", 0.3333, 1.0, 0.3632], ["N", 0.1667, 0.1667, 0.3632], ["N", 0.3333, 0.5, 0.3632], ["N", 0.5, 0.8333, 0.3632], ["N", 0.5, 0.3333, 0.3632], ["N", 0.6667, 0.6667, 0.3632], ["N", 0.8333, 1.0, 0.3632], ["N", 0.6667, 0.1667, 0.3632], ["N", 0.8333, 0.5, 0.3632], ["N", 0.0, 0.8333, 0.3632], ["N", 1.0, 0.3333, 0.3632], ["H", 0.3333, 1.0, 0.3414], ["H", 0.1667, 0.1667, 0.3414], ["H", 0.3333, 0.5, 0.3414], ["H", 0.5, 0.8333, 0.3414], ["H", 0.6667, 0.6667, 0.3414], ["H", 0.6667, 0.1667, 0.3414], ["H", 0.8333, 0.5, 0.3414], ["H", 0.0, 0.8333, 0.3414], ["H", 1.0, 0.3333, 0.3414], ["Ga", 0.0129, 0.5136, 0.0003], ["Ga", 0.1683, 0.8417, 0.0028], ["Ga", 0.0066, 0.0074, 0.9981], ["Ga", 0.1698, 0.3386, 0.9989], ["Ga", 0.3396, 0.6726, 0.0016], ["Ga", 0.3462, 0.1729, 0.9998], ["Ga", 0.5062, 0.5028, 0.0015], ["Ga", 0.6708, 0.8375, 0.0009], ["Ga", 0.4996, 0.0025, 0.9992], ["Ga", 0.6824, 0.3413, 0.9992], ["Ga", 0.8406, 0.6744, 0.0017], ["Ga", 0.8378, 0.1748, 0.0], ["N", 0.1771, 0.6786, 0.0151], ["N", 0.3384, 0.0061, 0.0145], ["N", 0.1769, 0.174, 0.0119], ["N", 0.3379, 0.5024, 0.0132], ["N", 0.5059, 0.8399, 0.0138], ["N", 0.5116, 0.3386, 0.0134], ["N", 0.6697, 0.671, 0.0145], ["N", 0.8381, 0.0056, 0.0126], ["N", 0.6673, 0.1688, 0.0127], ["N", 0.8418, 0.5068, 0.014], ["N", 0.0024, 0.843, 0.0151], ["N", 0.0062, 0.3413, 0.0141], ["Ga", 0.1676, 0.6677, 0.0561], ["Ga", 0.3345, 0.001, 0.0558], ["Ga", 0.168, 0.1675, 0.0545], ["Ga", 0.3333, 0.4996, 0.0553], ["Ga", 0.5009, 0.8345, 0.0555], ["Ga", 0.5017, 0.3336, 0.0553], ["Ga", 0.6671, 0.6673, 0.0558], ["Ga", 0.8345, 0.0009, 0.0549], ["Ga", 0.6666, 0.1668, 0.0549], ["Ga", 0.8343, 0.5004, 0.0555], ["Ga", 0.0, 0.835, 0.056], ["Ga", 0.0011, 0.3345, 0.0553], ["N", 0.0, 0.5, 0.069], ["N", 0.1667, 0.8333, 0.069], ["N", 0.0, 0.0, 0.069], ["N", 0.1667, 0.3333, 0.069], ["N", 0.3333, 0.6667, 0.069], ["N", 0.3333, 0.1667, 0.069], ["N", 0.5, 0.5, 0.069], ["N", 0.6667, 0.8333, 0.069], ["N", 0.5, 0.0, 0.069], ["N", 0.6667, 0.3333, 0.069], ["N", 0.8333, 0.6667, 0.069], ["N", 0.8333, 0.1667, 0.069], ["Ga", 0.0, 0.5, 0.1108], ["Ga", 0.1667, 0.8333, 0.1108], ["Ga", 0.0, 0.0, 0.1108], ["Ga", 0.1667, 0.3333, 0.1108], ["Ga", 0.3333, 0.6667, 0.1108], ["Ga", 0.3333, 0.1667, 0.1108], ["Ga", 0.5, 0.5, 0.1108], ["Ga", 0.6667, 0.8333, 0.1108], ["Ga", 0.5, 0.0, 0.1108], ["Ga", 0.6667, 0.3333, 0.1108], ["Ga", 0.8333, 0.6667, 0.1108], ["Ga", 0.8333, 0.1667, 0.1108], ["N", 0.1667, 0.6667, 0.1244], ["N", 0.3333, 1.0, 0.1244], ["N", 0.1667, 0.1667, 0.1244], ["N", 0.3333, 0.5, 0.1244], ["N", 0.5, 0.8333, 0.1244], ["N", 0.5, 0.3333, 0.1244], ["N", 0.6667, 0.6667, 0.1244], ["N", 0.8333, 1.0, 0.1244], ["N", 0.6667, 0.1667, 0.1244], ["N", 0.8333, 0.5, 0.1244], ["N", 0.0, 0.8333, 0.1244], ["N", 1.0, 0.3333, 0.1244], ["Ga", 0.1667, 0.6667, 0.1662], ["Ga", 0.3333, 1.0, 0.1662], ["Ga", 0.1667, 0.1667, 0.1662], ["Ga", 0.3333, 0.5, 0.1662], ["Ga", 0.5, 0.8333, 0.1662], ["Ga", 0.5, 0.3333, 0.1662], ["Ga", 0.6667, 0.6667, 0.1662], ["Ga", 0.8333, 1.0, 0.1662], ["Ga", 0.6667, 0.1667, 0.1662], ["Ga", 0.8333, 0.5, 0.1662], ["Ga", 0.0, 0.8333, 0.1662], ["Ga", 1.0, 0.3333, 0.1662], ["N", 0.0, 0.5, 0.1798], ["N", 0.1667, 0.8333, 0.1798], ["N", 0.0, 0.0, 0.1798], ["N", 0.1667, 0.3333, 0.1798], ["N", 0.3333, 0.6667, 0.1798], ["N", 0.3333, 0.1667, 0.1798], ["N", 0.5, 0.5, 0.1798], ["N", 0.6667, 0.8333, 0.1798], ["N", 0.5, 0.0, 0.1798], ["N", 0.6667, 0.3333, 0.1798], ["N", 0.8333, 0.6667, 0.1798], ["N", 0.8333, 0.1667, 0.1798], ["Ga", 0.0, 0.5, 0.2216], ["Ga", 0.1667, 0.8333, 0.2216], ["Ga", 0.0, 0.0, 0.2216], ["Ga", 0.1667, 0.3333, 0.2216], ["Ga", 0.3333, 0.6667, 0.2216], ["Ga", 0.3333, 0.1667, 0.2216], ["Ga", 0.5, 0.5, 0.2216], ["Ga", 0.6667, 0.8333, 0.2216], ["Ga", 0.5, 0.0, 0.2216], ["Ga", 0.6667, 0.3333, 0.2216], ["Ga", 0.8333, 0.6667, 0.2216], ["Ga", 0.8333, 0.1667, 0.2216], ["N", 0.1667, 0.6667, 0.2352], ["N", 0.3333, 1.0, 0.2352], ["N", 0.1667, 0.1667, 0.2352], ["N", 0.3333, 0.5, 0.2352], ["N", 0.5, 0.8333, 0.2352], ["N", 0.5, 0.3333, 0.2352], ["N", 0.6667, 0.6667, 0.2352], ["N", 0.8333, 1.0, 0.2352], ["N", 0.6667, 0.1667, 0.2352], ["N", 0.8333, 0.5, 0.2352], ["N", 0.0, 0.8333, 0.2352], ["N", 1.0, 0.3333, 0.2352], ["H", 0.3333, 1.0, 0.257], ["H", 0.1667, 0.1667, 0.257], ["H", 0.3333, 0.5, 0.257], ["H", 0.5, 0.8333, 0.257], ["H", 0.6667, 0.6667, 0.257], ["H", 0.6667, 0.1667, 0.257], ["H", 0.8333, 0.5, 0.257], ["H", 0.0, 0.8333, 0.257], ["H", 1.0, 0.3333, 0.257], ["Al", 0.0547, 0.721, 0.9402], ["O", 0.4992, 0.0583, 0.8479], ["O", 0.2718, 0.7811, 0.864], ["O", 0.2917, 0.9215, 0.6767], ["Al", 0.7241, 0.1819, 0.7007], ["Al", 0.1313, 0.6434, 0.6463], ["N", 0.4979, 0.8309, 0.9075], ["O", 0.5084, 0.3546, 0.91], ["Al", 0.4195, 0.6111, 0.7578], ["N", 0.0414, 0.5533, 0.9611], ["Al", 0.2881, 0.3904, 0.7963], ["O", 0.7404, 0.1044, 0.8773], ["Al", 0.4921, 0.8215, 0.9456], ["O", 0.9182, 0.5664, 0.918], ["O", 0.4833, 0.2179, 0.8089], ["O", 0.2336, 0.8143, 0.9233], ["O", 0.2382, 0.0774, 0.9198], ["O", 0.1038, 0.4382, 0.7216], ["O", 0.6892, 0.8406, 0.7192], ["O", 0.97, 0.0944, 0.9112], ["Al", 0.1666, 0.9654, 0.6594], ["Al", 0.68, 0.6688, 0.9502], ["Al", 0.4871, 0.1902, 0.7291], ["Al", 0.8872, 0.4149, 0.9405], ["B", 0.7654, 0.9475, 0.7016], ["O", 0.2921, 0.4007, 0.6741], ["O", 0.472, 0.5564, 0.7263], ["O", 0.1538, 0.3556, 0.9588], ["O", 0.2353, 0.3239, 0.8945], ["O", 0.746, 0.6083, 0.711], ["O", 0.3465, 0.6634, 0.9614], ["O", 0.4563, 0.9559, 0.9601], ["O", 0.9964, 0.2428, 0.7746], ["O", 0.2548, 0.7814, 0.7309], ["O", 0.3983, 0.2826, 0.7185], ["Al", 0.0776, 0.7341, 0.74], ["O", 0.5309, 0.5526, 0.7749], ["O", 0.7905, 0.3222, 0.7846], ["Al", 0.5992, 0.516, 0.8872], ["O", 0.1521, 0.8791, 0.9647], ["Al", 0.6468, 0.3418, 0.7952], ["N", 0.9225, 0.5579, 0.7303], ["O", 0.986, 0.4886, 0.6333], ["O", 0.3369, 0.2838, 0.7741], ["O", 0.9946, 0.6743, 0.829], ["O", 0.8658, 0.3427, 0.6837], ["Al", 0.6968, 0.1673, 0.8461], ["O", 0.5072, 0.9913, 0.6398], ["N", 0.2168, 0.0112, 0.8147], ["B", 0.882, 0.664, 0.7175], ["O", 0.4239, 0.7544, 0.6788], ["Al", 0.9132, 0.1014, 0.8753], ["O", 0.3347, 0.2083, 0.8634], ["O", 0.1705, 0.0731, 0.6877], ["O", 0.8491, 0.2066, 0.9618], ["O", 0.7613, 0.0896, 0.8192], ["O", 0.6605, 0.7414, 0.8176], ["Al", 0.0503, 0.9994, 0.9261], ["O", 0.544, 0.4962, 0.9619], ["O", 1.0, 0.9957, 0.6393], ["B", 0.6227, 0.6156, 0.6472], ["N", 0.9989, 0.805, 0.7157], ["Al", 0.3809, 0.1206, 0.8384], ["O", 0.4991, 0.5524, 0.8664], ["O", 0.2175, 0.565, 0.9087], ["O", 0.1192, 0.201, 0.7233], ["Al", 0.3838, 0.5725, 0.663], ["O", 0.8789, 0.1841, 0.6362], ["Al", 0.185, 0.5284, 0.9469], ["Al", 0.3105, 0.9817, 0.944], ["Al", 0.2533, 0.26, 0.6974], ["O", 0.359, 0.5385, 0.8177], ["O", 0.8252, 0.7663, 0.7711], ["Al", 0.0393, 0.9986, 0.7178], ["O", 0.5325, 0.8268, 0.8468], ["O", 0.6932, 0.8846, 0.6374], ["O", 0.747, 0.3412, 0.8396], ["Al", 0.1426, 0.8072, 0.8121], ["Al", 0.9998, 0.4831, 0.7048], ["O", 0.4959, 0.5584, 0.6317], ["Al", 0.0848, 0.0644, 0.8204], ["Al", 0.6285, 0.9113, 0.8802], ["O", 0.1263, 0.6306, 0.6828], ["O", 0.0357, 0.2918, 0.8649], ["O", 0.9001, 0.9836, 0.6929], ["O", 0.0455, 0.0735, 0.8568], ["Al", 0.5718, 0.9012, 0.6615], ["O", 0.326, 0.8445, 0.8068], ["O", 0.7885, 0.2393, 0.7346], ["Al", 0.1832, 0.2551, 0.858], ["Al", 0.631, 0.6674, 0.7096], ["Al", 0.3092, 0.751, 0.898], ["O", 0.9891, 0.8253, 0.9158], ["O", 0.7454, 0.6355, 0.6372], ["Al", 0.6914, 0.6444, 0.792], ["Al", 0.8251, 0.1806, 0.7818], ["Al", 0.445, 0.0788, 0.6644], ["O", 0.3258, 0.1076, 0.6401], ["O", 0.5839, 0.6455, 0.673], ["Al", 0.116, 0.3942, 0.8948], ["N", 0.5471, 0.1495, 0.6963], ["O", 0.9797, 0.3412, 0.9201], ["Al", 0.3303, 0.2354, 0.9001], ["Al", 0.8315, 0.5301, 0.8376], ["O", 0.841, 0.6998, 0.9634], ["O", 0.0147, 0.0568, 0.9596], ["O", 0.0134, 0.9891, 0.7568], ["Al", 0.4033, 0.8714, 0.8402], ["O", 0.1355, 0.7847, 0.7745], ["B", 0.5925, 0.8996, 0.7632], ["N", 0.4625, 0.7944, 0.7622], ["O", 0.2773, 0.6192, 0.6358], ["Al", 0.8592, 0.6677, 0.901], ["O", 0.6891, 0.3007, 0.6359], ["O", 0.634, 0.7986, 0.9608], ["O", 0.7181, 0.5166, 0.8082], ["O", 0.9178, 0.9591, 0.8042], ["N", 0.719, 0.0242, 0.6838], ["O", 0.3844, 0.0465, 0.7573], ["Al", 0.3373, 0.1303, 0.7844], ["Al", 0.849, 0.3272, 0.6475], ["O", 0.7685, 0.5694, 0.8702], ["Al", 0.5442, 0.3442, 0.9473], ["O", 0.7836, 0.9186, 0.8644], ["Al", 0.3261, 0.8562, 0.7666], ["Al", 0.4756, 0.4068, 0.7481], ["O", 0.41, 0.1771, 0.9612], ["Al", 0.8638, 0.0263, 0.6558], ["B", 0.9184, 0.9026, 0.7752], ["Al", 0.2877, 0.7804, 0.6949], ["Al", 0.7882, 0.3872, 0.7482], ["Al", 0.761, 0.9227, 0.8263], ["Al", 0.4992, 0.6489, 0.8378], ["O", 0.7089, 0.3619, 0.9569], ["O", 0.6947, 0.6434, 0.9139], ["O", 0.2578, 0.4608, 0.7649], ["N", 0.6039, 0.3449, 0.7547], ["O", 0.1242, 0.7983, 0.6359], ["O", 0.7098, 0.0073, 0.7669], ["Al", 0.1037, 0.3233, 0.7457], ["O", 0.1876, 0.2534, 0.8202], ["Al", 0.9848, 0.2022, 0.9431]]}, "structure_after_r2scan": {"lattice_angstrom": [[9.567, 5.524, 0.0], [-9.567, 5.524, 0.0], [0.0, 0.0, 46.888]], "sites_fractional": [["Ga", 0.9911, 0.4952, 0.5941], ["Ga", 0.1565, 0.827, 0.5973], ["Ga", 0.9942, 0.992, 0.6005], ["Ga", 0.1609, 0.3272, 0.5924], ["Ga", 0.3252, 0.6569, 0.598], ["Ga", 0.3308, 0.156, 0.6022], ["Ga", 0.4957, 0.498, 0.5954], ["Ga", 0.6649, 0.8324, 0.599], ["Ga", 0.4965, 0.9936, 0.6002], ["Ga", 0.6647, 0.3254, 0.5992], ["Ga", 0.8166, 0.6584, 0.6006], ["Ga", 0.8303, 0.1583, 0.5975], ["N", 0.1618, 0.6627, 0.5837], ["N", 0.3294, 0.9928, 0.5853], ["N", 0.1655, 0.1605, 0.5866], ["N", 0.326, 0.4931, 0.5831], ["N", 0.4935, 0.8257, 0.5859], ["N", 0.4946, 0.3259, 0.5868], ["N", 0.6609, 0.667, 0.5832], ["N", 0.8331, 0.9956, 0.5843], ["N", 0.6623, 0.1561, 0.5842], ["N", 0.8244, 0.4981, 0.5842], ["N", 0.988, 0.825, 0.5853], ["N", 0.9951, 0.3281, 0.5831], ["Ga", 0.1669, 0.6673, 0.5425], ["Ga", 0.3337, 0.9992, 0.5437], ["Ga", 0.1669, 0.1637, 0.5434], ["Ga", 0.3334, 0.5006, 0.5417], ["Ga", 0.5, 0.8333, 0.5439], ["Ga", 0.4993, 0.3312, 0.544], ["Ga", 0.6676, 0.6683, 0.5426], ["Ga", 0.8335, 0.9991, 0.5432], ["Ga", 0.6658, 0.1648, 0.5432], ["Ga", 0.8308, 0.5007, 0.543], ["Ga", 0.9972, 0.8316, 0.5437], ["Ga", 0.9983, 0.3323, 0.5416], ["N", 0.0, 0.5, 0.5294], ["N", 0.1667, 0.8333, 0.5294], ["N", 0.0, 0.0, 0.5294], ["N", 0.1667, 0.3333, 0.5294], ["N", 0.3333, 0.6667, 0.5294], ["N", 0.3333, 0.1667, 0.5294], ["N", 0.5, 0.5, 0.5294], ["N", 0.6667, 0.8333, 0.5294], ["N", 0.5, 0.0, 0.5294], ["N", 0.6667, 0.3333, 0.5294], ["N", 0.8333, 0.6667, 0.5294], ["N", 0.8333, 0.1667, 0.5294], ["Ga", 0.0, 0.5, 0.4876], ["Ga", 0.1667, 0.8333, 0.4876], ["Ga", 0.0, 0.0, 0.4876], ["Ga", 0.1667, 0.3333, 0.4876], ["Ga", 0.3333, 0.6667, 0.4876], ["Ga", 0.3333, 0.1667, 0.4876], ["Ga", 0.5, 0.5, 0.4876], ["Ga", 0.6667, 0.8333, 0.4876], ["Ga", 0.5, 0.0, 0.4876], ["Ga", 0.6667, 0.3333, 0.4876], ["Ga", 0.8333, 0.6667, 0.4876], ["Ga", 0.8333, 0.1667, 0.4876], ["N", 0.1667, 0.6667, 0.474], ["N", 0.3333, 1.0, 0.474], ["N", 0.1667, 0.1667, 0.474], ["N", 0.3333, 0.5, 0.474], ["N", 0.5, 0.8333, 0.474], ["N", 0.5, 0.3333, 0.474], ["N", 0.6667, 0.6667, 0.474], ["N", 0.8333, 1.0, 0.474], ["N", 0.6667, 0.1667, 0.474], ["N", 0.8333, 0.5, 0.474], ["N", 0.0, 0.8333, 0.474], ["N", 1.0, 0.3333, 0.474], ["Ga", 0.1667, 0.6667, 0.4322], ["Ga", 0.3333, 1.0, 0.4322], ["Ga", 0.1667, 0.1667, 0.4322], ["Ga", 0.3333, 0.5, 0.4322], ["Ga", 0.5, 0.8333, 0.4322], ["Ga", 0.5, 0.3333, 0.4322], ["Ga", 0.6667, 0.6667, 0.4322], ["Ga", 0.8333, 1.0, 0.4322], ["Ga", 0.6667, 0.1667, 0.4322], ["Ga", 0.8333, 0.5, 0.4322], ["Ga", 0.0, 0.8333, 0.4322], ["Ga", 1.0, 0.3333, 0.4322], ["N", 0.0, 0.5, 0.4186], ["N", 0.1667, 0.8333, 0.4186], ["N", 0.0, 0.0, 0.4186], ["N", 0.1667, 0.3333, 0.4186], ["N", 0.3333, 0.6667, 0.4186], ["N", 0.3333, 0.1667, 0.4186], ["N", 0.5, 0.5, 0.4186], ["N", 0.6667, 0.8333, 0.4186], ["N", 0.5, 0.0, 0.4186], ["N", 0.6667, 0.3333, 0.4186], ["N", 0.8333, 0.6667, 0.4186], ["N", 0.8333, 0.1667, 0.4186], ["Ga", 0.0, 0.5, 0.3768], ["Ga", 0.1667, 0.8333, 0.3768], ["Ga", 0.0, 0.0, 0.3768], ["Ga", 0.1667, 0.3333, 0.3768], ["Ga", 0.3333, 0.6667, 0.3768], ["Ga", 0.3333, 0.1667, 0.3768], ["Ga", 0.5, 0.5, 0.3768], ["Ga", 0.6667, 0.8333, 0.3768], ["Ga", 0.5, 0.0, 0.3768], ["Ga", 0.6667, 0.3333, 0.3768], ["Ga", 0.8333, 0.6667, 0.3768], ["Ga", 0.8333, 0.1667, 0.3768], ["N", 0.1667, 0.6667, 0.3632], ["N", 0.3333, 1.0, 0.3632], ["N", 0.1667, 0.1667, 0.3632], ["N", 0.3333, 0.5, 0.3632], ["N", 0.5, 0.8333, 0.3632], ["N", 0.5, 0.3333, 0.3632], ["N", 0.6667, 0.6667, 0.3632], ["N", 0.8333, 1.0, 0.3632], ["N", 0.6667, 0.1667, 0.3632], ["N", 0.8333, 0.5, 0.3632], ["N", 0.0, 0.8333, 0.3632], ["N", 1.0, 0.3333, 0.3632], ["H", 0.3333, 1.0, 0.3414], ["H", 0.1667, 0.1667, 0.3414], ["H", 0.3333, 0.5, 0.3414], ["H", 0.5, 0.8333, 0.3414], ["H", 0.6667, 0.6667, 0.3414], ["H", 0.6667, 0.1667, 0.3414], ["H", 0.8333, 0.5, 0.3414], ["H", 0.0, 0.8333, 0.3414], ["H", 1.0, 0.3333, 0.3414], ["Ga", 0.0121, 0.5136, 1.0], ["Ga", 0.1685, 0.842, 0.0026], ["Ga", 0.0071, 0.0074, 0.9978], ["Ga", 0.1692, 0.3386, 0.9988], ["Ga", 0.3392, 0.6727, 0.0014], ["Ga", 0.3463, 0.1734, 0.9996], ["Ga", 0.5062, 0.5028, 0.0014], ["Ga", 0.6705, 0.8373, 0.0009], ["Ga", 0.4994, 0.0029, 0.9991], ["Ga", 0.6822, 0.3413, 0.9988], ["Ga", 0.8402, 0.6748, 0.0018], ["Ga", 0.8376, 0.1736, 0.0002], ["N", 0.177, 0.6787, 0.015], ["N", 0.3386, 0.0067, 0.0145], ["N", 0.1772, 0.1747, 0.012], ["N", 0.338, 0.5027, 0.0132], ["N", 0.5056, 0.84, 0.0138], ["N", 0.512, 0.339, 0.0135], ["N", 0.6691, 0.671, 0.0147], ["N", 0.8383, 0.0047, 0.0128], ["N", 0.6673, 0.1694, 0.0127], ["N", 0.8412, 0.5068, 0.0139], ["N", 0.0029, 0.8432, 0.0151], ["N", 0.0061, 0.3416, 0.0142], ["Ga", 0.1675, 0.6678, 0.0559], ["Ga", 0.3344, 0.0011, 0.0556], ["Ga", 0.1681, 0.1677, 0.0543], ["Ga", 0.3332, 0.4995, 0.0551], ["Ga", 0.5008, 0.8346, 0.0554], ["Ga", 0.5018, 0.3336, 0.0552], ["Ga", 0.667, 0.6673, 0.0558], ["Ga", 0.8345, 0.0006, 0.0548], ["Ga", 0.6664, 0.1669, 0.0548], ["Ga", 0.8342, 0.5004, 0.0553], ["Ga", 0.0001, 0.8352, 0.0559], ["Ga", 0.0011, 0.3347, 0.0552], ["N", 0.0, 0.5, 0.069], ["N", 0.1667, 0.8333, 0.069], ["N", 0.0, 0.0, 0.069], ["N", 0.1667, 0.3333, 0.069], ["N", 0.3333, 0.6667, 0.069], ["N", 0.3333, 0.1667, 0.069], ["N", 0.5, 0.5, 0.069], ["N", 0.6667, 0.8333, 0.069], ["N", 0.5, 0.0, 0.069], ["N", 0.6667, 0.3333, 0.069], ["N", 0.8333, 0.6667, 0.069], ["N", 0.8333, 0.1667, 0.069], ["Ga", 0.0, 0.5, 0.1108], ["Ga", 0.1667, 0.8333, 0.1108], ["Ga", 0.0, 0.0, 0.1108], ["Ga", 0.1667, 0.3333, 0.1108], ["Ga", 0.3333, 0.6667, 0.1108], ["Ga", 0.3333, 0.1667, 0.1108], ["Ga", 0.5, 0.5, 0.1108], ["Ga", 0.6667, 0.8333, 0.1108], ["Ga", 0.5, 0.0, 0.1108], ["Ga", 0.6667, 0.3333, 0.1108], ["Ga", 0.8333, 0.6667, 0.1108], ["Ga", 0.8333, 0.1667, 0.1108], ["N", 0.1667, 0.6667, 0.1244], ["N", 0.3333, 1.0, 0.1244], ["N", 0.1667, 0.1667, 0.1244], ["N", 0.3333, 0.5, 0.1244], ["N", 0.5, 0.8333, 0.1244], ["N", 0.5, 0.3333, 0.1244], ["N", 0.6667, 0.6667, 0.1244], ["N", 0.8333, 1.0, 0.1244], ["N", 0.6667, 0.1667, 0.1244], ["N", 0.8333, 0.5, 0.1244], ["N", 0.0, 0.8333, 0.1244], ["N", 1.0, 0.3333, 0.1244], ["Ga", 0.1667, 0.6667, 0.1662], ["Ga", 0.3333, 1.0, 0.1662], ["Ga", 0.1667, 0.1667, 0.1662], ["Ga", 0.3333, 0.5, 0.1662], ["Ga", 0.5, 0.8333, 0.1662], ["Ga", 0.5, 0.3333, 0.1662], ["Ga", 0.6667, 0.6667, 0.1662], ["Ga", 0.8333, 1.0, 0.1662], ["Ga", 0.6667, 0.1667, 0.1662], ["Ga", 0.8333, 0.5, 0.1662], ["Ga", 0.0, 0.8333, 0.1662], ["Ga", 1.0, 0.3333, 0.1662], ["N", 0.0, 0.5, 0.1798], ["N", 0.1667, 0.8333, 0.1798], ["N", 0.0, 0.0, 0.1798], ["N", 0.1667, 0.3333, 0.1798], ["N", 0.3333, 0.6667, 0.1798], ["N", 0.3333, 0.1667, 0.1798], ["N", 0.5, 0.5, 0.1798], ["N", 0.6667, 0.8333, 0.1798], ["N", 0.5, 0.0, 0.1798], ["N", 0.6667, 0.3333, 0.1798], ["N", 0.8333, 0.6667, 0.1798], ["N", 0.8333, 0.1667, 0.1798], ["Ga", 0.0, 0.5, 0.2216], ["Ga", 0.1667, 0.8333, 0.2216], ["Ga", 0.0, 0.0, 0.2216], ["Ga", 0.1667, 0.3333, 0.2216], ["Ga", 0.3333, 0.6667, 0.2216], ["Ga", 0.3333, 0.1667, 0.2216], ["Ga", 0.5, 0.5, 0.2216], ["Ga", 0.6667, 0.8333, 0.2216], ["Ga", 0.5, 0.0, 0.2216], ["Ga", 0.6667, 0.3333, 0.2216], ["Ga", 0.8333, 0.6667, 0.2216], ["Ga", 0.8333, 0.1667, 0.2216], ["N", 0.1667, 0.6667, 0.2352], ["N", 0.3333, 1.0, 0.2352], ["N", 0.1667, 0.1667, 0.2352], ["N", 0.3333, 0.5, 0.2352], ["N", 0.5, 0.8333, 0.2352], ["N", 0.5, 0.3333, 0.2352], ["N", 0.6667, 0.6667, 0.2352], ["N", 0.8333, 1.0, 0.2352], ["N", 0.6667, 0.1667, 0.2352], ["N", 0.8333, 0.5, 0.2352], ["N", 0.0, 0.8333, 0.2352], ["N", 1.0, 0.3333, 0.2352], ["H", 0.3333, 1.0, 0.257], ["H", 0.1667, 0.1667, 0.257], ["H", 0.3333, 0.5, 0.257], ["H", 0.5, 0.8333, 0.257], ["H", 0.6667, 0.6667, 0.257], ["H", 0.6667, 0.1667, 0.257], ["H", 0.8333, 0.5, 0.257], ["H", 0.0, 0.8333, 0.257], ["H", 1.0, 0.3333, 0.257], ["Al", 0.055, 0.7244, 0.9396], ["O", 0.4937, 0.0552, 0.8482], ["O", 0.2678, 0.7799, 0.8641], ["O", 0.2806, 0.912, 0.6768], ["Al", 0.7157, 0.1773, 0.7007], ["Al", 0.1281, 0.639, 0.6468], ["N", 0.4943, 0.8295, 0.9076], ["O", 0.5067, 0.3556, 0.9099], ["Al", 0.4103, 0.6048, 0.7577], ["N", 0.0403, 0.556, 0.9609], ["Al", 0.2791, 0.3844, 0.7968], ["O", 0.7353, 0.101, 0.8779], ["Al", 0.4899, 0.8211, 0.9454], ["O", 0.9187, 0.5711, 0.9175], ["O", 0.4764, 0.2133, 0.809], ["O", 0.2331, 0.8148, 0.9232], ["O", 0.2377, 0.0792, 0.92], ["O", 0.0955, 0.4297, 0.7217], ["O", 0.682, 0.8358, 0.7194], ["O", 0.9649, 0.0933, 0.9115], ["Al", 0.1551, 0.9578, 0.66], ["Al", 0.6794, 0.6698, 0.95], ["Al", 0.4799, 0.1846, 0.7293], ["Al", 0.8874, 0.4223, 0.9395], ["B", 0.7597, 0.9431, 0.702], ["O", 0.2844, 0.3936, 0.6741], ["O", 0.463, 0.5503, 0.7261], ["O", 0.151, 0.357, 0.9591], ["O", 0.2299, 0.3218, 0.8947], ["O", 0.7401, 0.6049, 0.7108], ["O", 0.344, 0.6637, 0.9615], ["O", 0.4536, 0.9547, 0.9604], ["O", 0.9869, 0.2368, 0.775], ["O", 0.2477, 0.7737, 0.7313], ["O", 0.3899, 0.2763, 0.7187], ["Al", 0.0701, 0.7283, 0.7403], ["O", 0.522, 0.5473, 0.7748], ["O", 0.7804, 0.3156, 0.7851], ["Al", 0.5978, 0.5177, 0.8871], ["O", 0.1528, 0.8805, 0.9648], ["Al", 0.6366, 0.3372, 0.7944], ["N", 0.9156, 0.5518, 0.7307], ["O", 0.9849, 0.4843, 0.6334], ["O", 0.3293, 0.2791, 0.7745], ["O", 0.9893, 0.6699, 0.8292], ["O", 0.8596, 0.3381, 0.6839], ["Al", 0.6923, 0.165, 0.8467], ["O", 0.5, 0.9859, 0.6401], ["N", 0.2111, 0.0063, 0.8152], ["B", 0.8757, 0.6596, 0.7175], ["O", 0.4179, 0.75, 0.6792], ["Al", 0.9073, 0.0976, 0.8753], ["O", 0.3311, 0.2082, 0.8632], ["O", 0.1634, 0.0679, 0.688], ["O", 0.8464, 0.2011, 0.9624], ["O", 0.7558, 0.0853, 0.82], ["O", 0.6521, 0.7358, 0.8179], ["Al", 0.0492, 0.0019, 0.9259], ["O", 0.5447, 0.4968, 0.9621], ["O", 0.9948, 0.9884, 0.6398], ["B", 0.6185, 0.6116, 0.6478], ["N", 0.9928, 0.8002, 0.716], ["Al", 0.3755, 0.1174, 0.8385], ["O", 0.4956, 0.5564, 0.8678], ["O", 0.214, 0.5639, 0.9087], ["O", 0.1109, 0.1943, 0.7239], ["Al", 0.3794, 0.5672, 0.6639], ["O", 0.8776, 0.18, 0.6364], ["Al", 0.1832, 0.5289, 0.9465], ["Al", 0.3095, 0.9822, 0.9435], ["Al", 0.2447, 0.2536, 0.698], ["O", 0.3504, 0.5286, 0.8191], ["O", 0.8148, 0.7614, 0.7714], ["Al", 0.0324, 0.9921, 0.7186], ["O", 0.5272, 0.824, 0.847], ["O", 0.6878, 0.8815, 0.6376], ["O", 0.7466, 0.3398, 0.8417], ["Al", 0.1367, 0.8028, 0.8121], ["Al", 0.993, 0.4774, 0.7054], ["O", 0.4917, 0.5524, 0.6321], ["Al", 0.078, 0.0579, 0.821], ["Al", 0.6236, 0.9084, 0.8802], ["O", 0.1212, 0.6234, 0.6832], ["O", 0.0298, 0.2884, 0.8651], ["O", 0.8943, 0.9778, 0.6933], ["O", 0.0413, 0.0701, 0.8575], ["Al", 0.566, 0.8975, 0.662], ["O", 0.32, 0.8389, 0.8068], ["O", 0.7784, 0.2326, 0.7345], ["Al", 0.1765, 0.2524, 0.8578], ["Al", 0.6242, 0.6625, 0.7102], ["Al", 0.307, 0.7498, 0.8978], ["O", 0.9882, 0.8274, 0.9159], ["O", 0.742, 0.6332, 0.6377], ["Al", 0.6821, 0.6382, 0.7923], ["Al", 0.8168, 0.1751, 0.783], ["Al", 0.4332, 0.0693, 0.665], ["O", 0.3172, 0.0993, 0.6401], ["O", 0.5783, 0.6416, 0.6734], ["Al", 0.1113, 0.3933, 0.8946], ["N", 0.5378, 0.1423, 0.6962], ["O", 0.9768, 0.3429, 0.9205], ["Al", 0.3283, 0.2369, 0.8998], ["Al", 0.8258, 0.5253, 0.8374], ["O", 0.8393, 0.7016, 0.9638], ["O", 0.0167, 0.0593, 0.9598], ["O", 0.008, 0.9828, 0.7576], ["Al", 0.3985, 0.869, 0.8401], ["O", 0.1282, 0.7808, 0.7747], ["B", 0.584, 0.8941, 0.7636], ["N", 0.4544, 0.7876, 0.7627], ["O", 0.2745, 0.6155, 0.636], ["Al", 0.8589, 0.6713, 0.9002], ["O", 0.6906, 0.2979, 0.6355], ["O", 0.6315, 0.7976, 0.9611], ["O", 0.7096, 0.5104, 0.8084], ["O", 0.9104, 0.9525, 0.8049], ["N", 0.7145, 0.0206, 0.6839], ["O", 0.3769, 0.0414, 0.7575], ["Al", 0.3293, 0.125, 0.7846], ["Al", 0.8485, 0.3233, 0.6479], ["O", 0.7653, 0.5701, 0.87], ["Al", 0.5436, 0.3451, 0.9468], ["O", 0.7784, 0.9142, 0.8647], ["Al", 0.319, 0.8512, 0.7669], ["Al", 0.4664, 0.4004, 0.7483], ["O", 0.4113, 0.1789, 0.9613], ["Al", 0.8593, 0.022, 0.6567], ["B", 0.9107, 0.8966, 0.7757], ["Al", 0.2802, 0.7739, 0.6955], ["Al", 0.7795, 0.3801, 0.7484], ["Al", 0.7537, 0.9168, 0.8266], ["Al", 0.4916, 0.645, 0.8383], ["O", 0.7095, 0.3644, 0.9567], ["O", 0.6949, 0.6433, 0.914], ["O", 0.2486, 0.4559, 0.7655], ["N", 0.5963, 0.3406, 0.7544], ["O", 0.1165, 0.7908, 0.6359], ["O", 0.7004, 0.0028, 0.7677], ["Al", 0.0951, 0.3164, 0.7463], ["O", 0.1773, 0.2461, 0.8202], ["Al", 0.9818, 0.2024, 0.9429]]}, "definitions": "The barrier for holes is the channel's valence edge less the insulator's, and that for electrons is the insulator's conduction edge less the channel's. By our own rule, the glass's valence edge passes over one filled level for every 20 anions, which in oxides usually puts it 0.2 to 0.7 eV under the highest, and with nitrogen can put it further. Its conduction edge passes over up to as many empty levels that are spread over fewer than ten atoms.", "run_times": ["r²SCAN and HSE06 on the channel's crystal (4 atoms): 11 s on 16 vCPUs (Intel Xeon).", "melt, quench and vibrations of the glass with PET-MAD, 6 runs (124 atoms): 2,719 to 2,850 s each on 4 vCPUs (AMD EPYC).", "r²SCAN relaxation of the glass in the DFT code, 6 runs (124 atoms): 124 to 385 s each on 16 vCPUs (AMD EPYC, Intel Xeon).", "levels of the glass in the DFT code, once with HSE06 and twice with dielectric-dependent PBE0, 6 runs (124 atoms): 213 to 291 s each on 16 vCPUs (Intel Xeon).", "melt and quench of the insulator on the channel with PET-MAD, 10 runs (310 atoms): 1,317 to 3,810 s each on 16 vCPUs (AMD EPYC, Intel Xeon).", "r²SCAN relaxation of the stack in the DFT code, 10 runs (400 atoms): 269 to 1,374 s each on 16 vCPUs (AMD EPYC, Intel Xeon)."]}